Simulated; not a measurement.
{"formula": "Ag4AuF", "space_group": "P4/mmm", "property": "orbital make-up of the electronic states", "method": {"name": "r²SCAN, with Löwdin's projections of the states", "program": "our DFT code", "known_error": "In our tests on 61 crystals, our DFT code and VASP agreed within 0.05 eV on a centre and 1 point on a share nine times in ten, but another choice of orbitals often changes a share by 10 to 60% of itself, and typically moves a centre by 0.1 eV, or by 0.3 for an early metal's d and 0.7 for a metal's p."}, "notes": ["Our DFT code projects the states on free atoms' orbitals, made orthogonal by Löwdin's method, and our own script averages over energy, so counts and shares are approximate.", "A shell's centre is the mean energy of the middle 80% of its filled states, over all its element's atoms, and its marks are the means around their 10% and 90% points. Its count includes its share of the bonds, so a formally empty shell has one too.", "What a shell has below the lowest energy that is counted, as in the 2s bands of N, O and F, is left out, so its count can be short.", "Energies are from the Fermi level, and states are counted down to −12 eV. A shell may have gaps between its marks, so its centre is a mean and needn't be a level. Weight in a distant band can pull a mark far out, and the centre too.", "Densities of states are of both spins, and are converged to about 5%, except beside narrow peaks and in dips. Those at the Fermi level are averaged over about 0.1 eV, so beside a steep edge they take in its tail.", "These states are calculated without spin–orbit coupling, which would split Au 5d."], "caution": "Some of these results are doubtful; see the notes after them.", "values": {"filled_shells": {"Ag 4d": {"electrons_per_atom": 9.9, "centre_eV": -4.33, "lower_mark_eV": -6.0, "upper_mark_eV": -2.9}, "Au 5d": {"electrons_per_atom": 9.8, "centre_eV": -4.31, "lower_mark_eV": -6.2, "upper_mark_eV": -2.7}, "F 2p": {"electrons_per_atom": 5.7, "centre_eV": -4.93, "lower_mark_eV": -6.5, "upper_mark_eV": -2.7}}, "states_at_the_fermi_level_per_eV_per_atom": 0.2, "mean_states_per_eV_per_atom_in_ranges_from_the_fermi_level": {"−1.5 to 0 eV": 0.18, "−0.3 to 0 eV": 0.19, "0 to 0.3 eV": 0.2, "0 to 1.5 eV": 0.19}, "shares_at_the_fermi_level_percent": {"Ag 4d": 13, "Au 5d": 6, "F 2p": 5, "the rest": 76}, "states_at_the_fermi_level_per_eV_per_atom_of_its_element": {"Ag 4d": 0.04, "Au 5d": 0.072, "F 2p": 0.06}}, "structure": {"cell": {"a": 2.887, "c": 11.479}, "sites": [["Ag", "2g", 0, 0, 0.3597], ["Ag", "2h", 0.5, 0.5, 0.1821], ["Au", "1a", 0, 0, 0], ["F", "1d", 0.5, 0.5, 0.5]], "relaxed_in": "r²SCAN", "starting_structure": "a calculated one from the Alexandria database"}, "ground_state": {"method": "r²SCAN", "program": "our DFT code", "energy_above_hull_meV_per_atom": 28, "magnetic_order": "none"}, "notes_on_the_results": {"notes": ["Within 1.5 eV of the Fermi level the density of states, per eV and atom and averaged over about 0.1 eV, is highest (0.20) at +0.25 eV. Within 1.5 eV of the Fermi level it is lowest (0.16) at +1.05 eV.", "The rest of the states lies in shells that aren't named, such as most elements' outer s, or in no orbital, as between the atoms. At the Fermi level it is so large that the named shells are a poor description. Most metals' empty p shells aren't projected on, so their neighbours' counts and shares take in part of that weight."]}, "run_times": {"this_property": ["Our DFT code, r²SCAN single point with density of states (6 atoms, 432 k-points, 3,174-point k-mesh for the density of states): 28 s on 4 vCPUs (AMD EPYC)."]}}